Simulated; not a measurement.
{"formula": "Rb2TaBr4F2", "space_group": "C2/m", "property": "band gap", "method": {"name": "HSE06, without phonons or spin–orbit coupling", "program": "dft", "known_error": "In our one test on a magnet of a 4d or 5d metal HSE06's gap was about 2 eV wider than the measured one, and in 44 magnetic insulators of 3d metals it missed by 0.7 eV on average."}, "notes": ["Whether the gap is direct is judged in the zone of the magnetic cell, which is twice as large as the crystal's primitive cell and folds its bands.", "Excitations within a partly filled d shell can absorb light far below this gap.", "Spin–orbit coupling, which is left out, may change this gap.", "An atomic sphere holds only a third to three quarters of a 4d or 5d ion's spin.", "The remaining notes are on the crystal's structure and ground state.", "The magnetic orders were compared without spin–orbit coupling, which is strong on Ta, and can change which is lowest.", "r²SCAN+rVV10 can choose the wrong magnetic order, or give one to a crystal that really has none."], "structure": {"cell": {"a": 9.266, "b": 10.496, "c": 6.953, "beta": 130.28}, "sites": [["Rb", "4g", 0, 0.2116, 0], ["Ta", "2c", 0, 0, 0.5], ["Br", "4h", 0, 0.2483, 0.5], ["Br", "4i", 0.2893, 0, 0.9797], ["F", "4i", 0.1558, 0, 0.4098]], "relaxed_in": "r²SCAN+rVV10", "starting_structure": "a calculated one, made by putting other elements into a structure from the Materials Project or the Crystallography Open Database and relaxing it with the learned potential PET-OMat"}, "values": {"band_gap_eV": 2.55, "gap_type": "indirect, but nearly direct", "least_direct_gap_eV": 2.57, "band_gap_with_spin_orbit_eV": null, "sizes_of_the_largest_moments_within_atomic_spheres_μB": {"Ta": 0.34}}, "ground_state": {"method": "r²SCAN+rVV10", "program": "dft", "energy_above_hull_meV_per_atom": 16, "band_gap_eV": 1.54, "band_gap_with_spin_orbit_eV": 1.45, "magnetic_order": "antiferromagnetic"}, "notes_on_the_results": {"notes": ["HSE06 with spin–orbit coupling isn't set up here for magnets. The change that the coupling makes in r²SCAN+rVV10 would leave a gap of 2.47 eV, but what it does to this partly filled shell there needn't hold in HSE06."]}, "run_times": {"this_property": ["HSE06 single point with band energies (18 atoms, 16 k-points, bands at 5 k-points, spin-polarised): 64 s on 16 vCPUs (Intel Xeon)."]}}